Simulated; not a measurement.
{"formula": "ScPd2AuZn2", "space_group": "P-3m1", "property": "orbital make-up of the electronic states", "method": {"name": "r²SCAN, with Löwdin's projections of the states", "program": "our DFT code", "known_error": "In our tests on 61 crystals, our DFT code and VASP agreed within 0.05 eV on a centre and 1 point on a share nine times in ten, but another choice of orbitals often changes a share by 10 to 60% of itself, and typically moves a centre by 0.1 eV, or by 0.3 for an early metal's d and 0.7 for a metal's p."}, "notes": ["Our DFT code projects the states on free atoms' orbitals, made orthogonal by Löwdin's method, and our own script averages over energy, so counts and shares are approximate.", "A shell's centre is the mean energy of the middle 80% of its filled states, over all its element's atoms, and its marks are the means around their 10% and 90% points. Its count includes its share of the bonds, so a formally empty shell has one too.", "In our tests against measurement (in arXiv:1505.05245 and arXiv:2007.11150), r²SCAN put the d states of Zn and Cd 1.6 to 3.2 eV too high.", "Energies are from the Fermi level, and states are counted down to −12 eV, or −17 for Sc 3d and Zn 3d. A shell may have gaps between its marks, so its centre is a mean and needn't be a level. Weight in a distant band can pull a mark far out, and the centre too.", "Densities of states are of both spins, and are converged to about 5%, except beside narrow peaks and in dips. Those at the Fermi level are averaged over about 0.1 eV, so beside a steep edge they take in its tail.", "The d shell of Sc is wide enough to take in part of the neighbours' states, so its weight in the filled states and at the Fermi level can be too high.", "These states are calculated without spin–orbit coupling, which would split Au 5d."], "caution": "Some of these results are doubtful; see the notes after them.", "structure": {"cell": {"a": 4.43, "c": 5.545}, "sites": [["Sc", "1a", 0, 0, 0], ["Pd", "2d", "1/3", "2/3", 0.1797], ["Au", "1b", 0, 0, 0.5], ["Zn", "2d", "1/3", "2/3", 0.6765]], "relaxed_in": "r²SCAN", "starting_structure": "a calculated one from the Alexandria database"}, "values": {"filled_shells": {"Sc 3d": {"electrons_per_atom": 1.9, "centre_eV": -2.92, "lower_mark_eV": -6.1, "upper_mark_eV": -0.3}, "Pd 4d": {"electrons_per_atom": 9.4, "centre_eV": -3.34, "lower_mark_eV": -5.0, "upper_mark_eV": -2.2}, "Au 5d": {"electrons_per_atom": 9.7, "centre_eV": -5.25, "lower_mark_eV": -6.7, "upper_mark_eV": -3.5}, "Zn 3d": {"electrons_per_atom": 10.0, "centre_eV": -7.47, "lower_mark_eV": -7.7, "upper_mark_eV": -6.7}}, "states_at_the_fermi_level_per_eV_per_atom": 0.46, "mean_states_per_eV_per_atom_in_ranges_from_the_fermi_level": {"−1.5 to 0 eV": 0.36, "−0.3 to 0 eV": 0.45, "0 to 0.3 eV": 0.46, "0 to 1.5 eV": 0.41}, "shares_at_the_fermi_level_percent": {"Sc 3d": 30, "Pd 4d": 16, "Au 5d": 4, "Zn 3d": 1, "the rest": 50}, "states_at_the_fermi_level_per_eV_per_atom_of_its_element": {"Sc 3d": 0.84, "Pd 4d": 0.22, "Au 5d": 0.097, "Zn 3d": 0.008}}, "ground_state": {"method": "r²SCAN", "program": "our DFT code", "energy_above_hull_meV_per_atom": 89, "magnetic_order": "none"}, "notes_on_the_results": {"notes": ["Within 1.5 eV of the Fermi level the density of states, per eV and atom and averaged over about 0.1 eV, is highest (0.62) at +1.05 eV. It stays above half of that from +0.83 to +1.33 eV. Within 1.5 eV of the Fermi level it is lowest (0.16) at −1.20 eV.", "The rest of the states lies in shells that aren't named, such as most elements' outer s, or in no orbital, as between the atoms. At the Fermi level it is so large that the named shells are a poor description. Most metals' empty p shells aren't projected on, so their neighbours' counts and shares take in part of that weight."]}, "run_times": {"this_property": ["Our DFT code, r²SCAN single point with density of states (6 atoms, 567 k-points, 3,468-point k-mesh for the density of states): 10 s on 16 vCPUs (AMD EPYC)."]}}